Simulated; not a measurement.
{"material": "amorphous SiO₂/largely crystalline HfO₂ with an oxide layer of 50% Ca and 50% Ta", "family": "dipole layers between amorphous silica and largely crystalline hafnia", "design": {"dopant": "Ta", "codopant": "Ca", "share": 50}, "added_cations_1e14_per_cm2": {"Ca": 3.63, "Ta": 3.63}, "method": "Learned potentials made this structure. NEP89 quenched the two films, and PET-MAD relaxed them, and then, with every mass set to 25 u, melted the middle of the stack at 5000 K, held it at 3200 K for 4.5 ps, cooled it to 1400 K in 9 ps and then to 100 K, and relaxed it. r²SCAN at 500 eV (PAW, Γ point, dipole correction) then relaxed it for up to 12 steps, towards 0.12 eV/Å. Atoms tagged 0 stayed where the potentials put them, and those tagged 2 moved as one body. The undoped stacks' and crystalline oxides' values were calculated beforehand in the DFT code, with the same PAW files. A threshold shift is the vacuum step of a blank, which is the same stack with a layer of HfO₂, less this stack's.", "check_against_measurements": "This method missed its check: for six elements, differences between mean shifts were 0.32 V off, where 0.25 was allowed and predicting no change gives 0.44. That supports a large change's direction, and not its size. The other quantities are unchecked. No measured shift was compared for Ca.", "limits": "There is no silicon channel, gate metal or fixed charge, and the layer was put at the interface by hand. The potentials have no explicit long-range electrostatics. PET-MAD's energies favour large dipoles more than r²SCAN's do, so it probably exaggerates differences between layers. The slab's free faces can set its gap. The melt's height is fixed by an assumed volume for each oxide, which the added thickness mostly repeats.", "note": "This is one small glass. Its step scatters from glass to glass by 0.6 to 1.2 V, depending on the layer, so only the mean of many is a prediction. A state's shares are as the DFT code divides it among the atoms, and another division would give other shares.", "zero_of_the_shifts": "The blank only adds HfO₂ to HfO₂, which should shift nothing, yet its vacuum step lies 0.26 ± 0.05 V from that of the stack with no layer, for an unknown cause. So the zero of these shifts is unsure by about that much, and those from the blank were mostly more negative than the measured ones.", "threshold_shift_of_all_cells_V": {"mean": -0.554, "standard_error": 0.076, "cells": 128, "mean_from_the_stack_with_no_layer": -0.289}, "r2SCAN": {"vacuum_step_hafnia_less_silica_eV": -2.513, "slab_gap_eV": 3.17, "highest_filled_state_shares": {"Si": 0.03, "O": 0.94, "Hf": 0.0, "Ca": 0.02, "Ta": 0.0}, "lowest_empty_state_shares": {"Si": 0.0, "O": 0.42, "Hf": 0.44, "Ca": 0.0, "Ta": 0.14}, "threshold_shift_V": 0.492, "largest_force_left_eV_per_angstrom": 0.093, "dopants": {"Ca": {"effective_coordination_number": 4.63, "oxygen_bond_angstrom": 2.325, "share_of_its_oxygens_on_Si": 0.41, "share_of_its_oxygens_on_Hf": 0.47}, "Ta": {"effective_coordination_number": 5.0, "oxygen_bond_angstrom": 1.94, "share_of_its_oxygens_on_Si": 0.2, "share_of_its_oxygens_on_Hf": 0.6}}, "Si_O_Si_bridges": 42, "oxygens_on_one_Si": 12, "O_O_bonds": 0}, "structure_from_the_learned_potentials": {"cell_angstrom": [10.5, 10.5, 29.0], "elements": "Si O O Si O O Si O O O O O O O O O O O Si Si O Si O O O O Si Si O O Si O O Si Si O Si O Si Si O O O O Si Si O O O O O O O Si Si O O O Si Si Si O O Si O O O Si O O O Si O Hf Hf O Hf O O O Hf O O Hf O O O O O O Hf Hf Hf O O O O Hf O Hf Hf O O Hf Hf O O Hf O Hf Hf O Hf O Hf O Hf O O O O O Hf O O Hf O O O Hf O O O O O O O O O O O Hf O Hf Ca O Ca O O Ca O O O O O O O Ca O Ta O Ta O Ta Ta O", "tags": "1101100101110010011011110110010001000101000001111001001000110110100010101112221221122122211212112222111212211222211211112211221211212112212211121111111111111111111111", "positions_angstrom": [[4.136, 6.796, 15.048], [5.979, 6.878, 12.056], [6.627, 9.704, 5.352], [8.95, 8.766, 13.447], [8.452, 5.743, 12.513], [6.718, 4.893, 7.546], [4.509, 2.993, 8.259], [5.905, 2.854, 9.039], [7.6, 8.615, 7.644], [9.852, 10.091, 13.196], [4.657, 8.042, 14.124], [6.737, 9.931, 10.005], [5.556, 5.339, 5.209], [1.045, 4.351, 5.87], [3.737, 10.054, 9.901], [8.348, 3.036, 8.209], [1.243, 9.675, 5.483], [7.524, 4.512, 10.208], [2.317, 7.385, 10.818], [0.204, 8.68, 6.26], [5.63, 9.481, 12.344], [6.261, 0.16, 11.434], [9.711, 7.535, 14.154], [1.32, 8.615, 10.279], [4.457, 6.346, 7.328], [8.238, 8.23, 12.134], [4.917, 8.054, 12.49], [7.862, 9.688, 6.429], [9.864, 2.401, 6.172], [3.31, 6.824, 9.632], [4.021, 10.445, 8.369], [7.293, 3.114, 5.761], [2.915, 6.08, 5.236], [1.009, 2.192, 9.642], [3.371, 5.82, 8.391], [4.822, 3.277, 6.68], [7.117, 3.914, 8.79], [9.234, 9.348, 9.768], [1.555, 5.878, 6.125], [7.541, 6.858, 11.56], [3.652, 4.265, 8.809], [3.831, 10.454, 5.248], [1.917, 5.953, 7.706], [3.85, 1.557, 8.458], [6.113, 4.17, 6.207], [3.423, 0.817, 10.94], [7.561, 7.297, 9.972], [1.48, 6.237, 11.504], [4.804, 0.61, 16.563], [1.891, 1.73, 6.101], [5.171, 9.845, 7.387], [2.506, 0.249, 12.156], [8.015, 0.734, 6.918], [0.844, 2.901, 6.606], [8.989, 6.051, 14.09], [9.223, 9.119, 5.751], [2.683, 10.059, 7.533], [0.941, 3.118, 8.219], [0.303, 9.496, 9.365], [7.765, 8.802, 9.322], [2.395, 0.167, 6.046], [2.494, 2.08, 10.404], [7.282, 3.628, 16.458], [8.362, 2.306, 6.738], [0.614, 0.61, 9.387], [4.749, 7.971, 5.33], [0.517, 7.113, 5.868], [4.431, 6.442, 5.714], [4.726, 7.278, 16.515], [0.293, 8.938, 7.867], [0.08, 2.868, 10.772], [5.069, 9.499, 5.788], [1.832, 3.961, 16.413], [6.629, 1.938, 19.686], [1.11, 5.69, 16.076], [3.752, 9.093, 21.972], [4.87, 7.344, 22.26], [6.234, 0.342, 23.733], [2.37, 7.324, 19.913], [3.751, 5.598, 21.972], [4.867, 0.343, 22.258], [2.532, 1.926, 17.902], [7.668, 6.168, 17.876], [7.533, 9.087, 23.361], [3.752, 2.095, 21.97], [5.209, 0.333, 20.116], [9.002, 5.59, 21.972], [6.279, 2.087, 21.774], [8.677, 0.337, 23.783], [10.304, 7.26, 20.074], [9.14, 0.312, 18.235], [2.284, 9.092, 23.365], [3.876, 7.419, 18.457], [3.428, 3.845, 23.784], [5.044, 5.527, 14.738], [7.089, 3.836, 19.898], [8.677, 3.836, 23.782], [4.867, 3.846, 22.258], [8.682, 7.339, 23.789], [7.53, 2.087, 23.359], [3.423, 3.845, 17.79], [5.116, 5.323, 18.279], [7.807, 7.417, 20.009], [2.282, 2.094, 23.36], [3.893, 0.367, 18.434], [0.986, 3.844, 23.734], [9.004, 9.087, 21.972], [1.324, 9.165, 19.665], [2.421, 0.395, 19.924], [10.121, 7.339, 22.264], [10.117, 3.839, 22.259], [1.033, 9.082, 21.781], [7.532, 5.588, 23.361], [2.731, 9.122, 18.121], [6.593, 9.122, 19.687], [3.434, 7.346, 23.791], [1.168, 2.132, 19.616], [7.898, 8.937, 17.94], [7.83, 0.247, 19.904], [10.408, 0.305, 20.087], [6.28, 9.085, 21.777], [6.24, 7.339, 23.734], [6.324, 5.299, 16.292], [2.49, 3.904, 19.631], [6.236, 3.842, 23.732], [2.282, 5.594, 23.364], [5.016, 2.376, 18.531], [1.029, 2.087, 21.776], [0.01, 3.916, 20.125], [1.192, 5.573, 19.608], [6.28, 5.589, 21.776], [2.532, 6.614, 15.083], [1.03, 5.588, 21.778], [5.223, 9.121, 18.246], [9.649, 2.064, 13.552], [3.428, 0.345, 23.783], [9.001, 2.086, 21.968], [7.317, 1.369, 17.805], [0.99, 7.338, 23.739], [0.986, 0.344, 23.734], [9.221, 0.683, 16.009], [6.605, 5.706, 19.607], [5.188, 7.31, 20.081], [10.118, 0.338, 22.259], [5.949, 9.228, 15.917], [7.747, 6.074, 15.096], [8.434, 2.91, 11.441], [10.272, 5.137, 14.559], [10.336, 9.03, 18.188], [0.973, 4.363, 12.346], [4.752, 3.545, 16.26], [1.445, 0.273, 14.849], [6.742, 1.463, 14.884], [2.545, 5.849, 17.852], [10.449, 6.179, 17.753], [10.338, 1.907, 18.132], [1.686, 2.616, 13.576], [0.865, 1.981, 16.126], [7.809, 9.412, 14.437], [6.025, 2.151, 16.518], [3.463, 7.971, 11.846], [8.447, 0.823, 14.312], [4.976, 1.218, 11.289], [1.081, 0.942, 13.246], [9.087, 7.453, 18.501], [7.456, 0.934, 12.215]]}, "structure_after_r2SCAN": {"cell_angstrom": [10.5, 10.5, 29.0], "elements": "Si O O Si O O Si O O O O O O O O O O O Si Si O Si O O O O Si Si O O Si O O Si Si O Si O Si Si O O O O Si Si O O O O O O O Si Si O O O Si Si Si O O Si O O O Si O O O Si O Hf Hf O Hf O O O Hf O O Hf O O O O O O Hf Hf Hf O O O O Hf O Hf Hf O O Hf Hf O O Hf O Hf Hf O Hf O Hf O Hf O O O O O Hf O O Hf O O O Hf O O O O O O O O O O O Hf O Hf Ca O Ca O O Ca O O O O O O O Ca O Ta O Ta O Ta Ta O", "tags": "1101100101110010011011110110010001000101000001111001001000110110100010101112221221122122211212112222111212211222211211112211221211212112212211121111111111111111111111", "positions_angstrom": [[3.91, 6.91, 14.839], [5.896, 6.877, 11.967], [6.627, 9.704, 5.352], [8.877, 8.726, 13.377], [8.355, 5.703, 12.377], [6.718, 4.893, 7.546], [4.509, 2.993, 8.259], [5.907, 2.859, 9.046], [7.6, 8.615, 7.644], [9.777, 10.048, 13.108], [4.575, 8.151, 14.005], [6.705, 9.98, 9.911], [5.556, 5.339, 5.209], [1.045, 4.351, 5.87], [3.72, 10.048, 9.9], [8.348, 3.036, 8.209], [1.243, 9.675, 5.483], [7.496, 4.566, 10.187], [2.26, 7.399, 10.772], [0.204, 8.68, 6.26], [5.609, 9.484, 12.214], [6.202, 0.183, 11.322], [9.585, 7.48, 14.136], [1.283, 8.647, 10.272], [4.457, 6.346, 7.328], [8.184, 8.17, 12.066], [4.865, 8.079, 12.379], [7.862, 9.688, 6.429], [9.864, 2.401, 6.172], [3.291, 6.83, 9.627], [4.021, 10.445, 8.369], [7.293, 3.114, 5.761], [2.915, 6.08, 5.236], [0.97, 2.189, 9.622], [3.371, 5.82, 8.391], [4.822, 3.277, 6.68], [7.117, 3.914, 8.79], [9.197, 9.34, 9.766], [1.555, 5.878, 6.125], [7.453, 6.825, 11.451], [3.652, 4.265, 8.809], [3.831, 10.454, 5.248], [1.917, 5.953, 7.706], [3.85, 1.557, 8.458], [6.113, 4.17, 6.207], [3.382, 0.808, 10.932], [7.471, 7.312, 9.892], [1.408, 6.256, 11.444], [4.497, 0.687, 16.283], [1.891, 1.73, 6.101], [5.171, 9.845, 7.387], [2.505, 0.226, 12.173], [8.015, 0.734, 6.918], [0.844, 2.901, 6.606], [8.826, 6.004, 13.947], [9.223, 9.119, 5.751], [2.683, 10.059, 7.533], [0.941, 3.118, 8.219], [0.259, 9.504, 9.353], [7.733, 8.818, 9.288], [2.395, 0.167, 6.046], [2.439, 2.056, 10.403], [6.989, 3.683, 16.219], [8.362, 2.306, 6.738], [0.551, 0.619, 9.377], [4.749, 7.971, 5.33], [0.517, 7.113, 5.868], [4.431, 6.442, 5.714], [4.494, 7.317, 16.326], [0.293, 8.938, 7.867], [0.041, 2.89, 10.735], [5.069, 9.499, 5.788], [1.583, 4.123, 16.134], [6.314, 2.039, 19.398], [0.876, 5.868, 15.844], [3.444, 9.209, 21.686], [4.562, 7.461, 21.975], [5.927, 0.458, 23.448], [2.059, 7.44, 19.661], [3.443, 5.714, 21.687], [4.559, 0.46, 21.972], [2.216, 2.053, 17.624], [7.346, 6.274, 17.612], [7.225, 9.203, 23.076], [3.444, 2.212, 21.685], [4.897, 0.449, 19.83], [8.695, 5.707, 21.687], [5.971, 2.204, 21.489], [8.369, 0.454, 23.498], [9.994, 7.374, 19.804], [8.848, 0.425, 17.959], [1.976, 9.208, 23.08], [3.563, 7.541, 18.209], [3.12, 3.962, 23.499], [4.754, 5.609, 14.484], [6.772, 3.941, 19.621], [8.369, 3.952, 23.497], [4.559, 3.963, 21.973], [8.374, 7.456, 23.504], [7.222, 2.203, 23.074], [3.144, 3.952, 17.506], [4.802, 5.369, 18.052], [7.503, 7.537, 19.746], [1.974, 2.21, 23.075], [3.566, 0.481, 18.139], [0.678, 3.96, 23.449], [8.696, 9.203, 21.686], [1.012, 9.284, 19.386], [2.116, 0.513, 19.643], [9.813, 7.455, 21.978], [9.809, 3.955, 21.974], [0.725, 9.199, 21.496], [7.224, 5.704, 23.076], [2.411, 9.225, 17.853], [6.29, 9.247, 19.408], [3.126, 7.462, 23.506], [0.871, 2.256, 19.326], [7.572, 9.04, 17.66], [7.527, 0.362, 19.649], [10.113, 0.414, 19.81], [5.972, 9.202, 21.492], [5.932, 7.456, 23.449], [6.045, 5.355, 16.035], [2.182, 4.03, 19.34], [5.928, 3.958, 23.447], [1.974, 5.711, 23.079], [4.707, 2.478, 18.238], [0.721, 2.204, 21.491], [-0.296, 4.046, 19.849], [0.885, 5.689, 19.329], [5.972, 5.706, 21.491], [2.302, 6.795, 14.845], [0.722, 5.704, 21.493], [4.904, 9.235, 17.985], [9.547, 2.015, 13.458], [3.12, 0.462, 23.498], [8.694, 2.203, 21.683], [6.986, 1.426, 17.535], [0.682, 7.455, 23.454], [0.678, 0.46, 23.448], [8.966, 0.722, 15.848], [6.296, 5.807, 19.332], [4.888, 7.422, 19.806], [9.81, 0.454, 21.974], [5.759, 9.317, 15.743], [7.526, 6.056, 14.872], [8.42, 2.975, 11.398], [10.078, 5.06, 14.409], [10.019, 9.132, 17.926], [1.024, 4.343, 12.248], [4.457, 3.616, 15.96], [1.279, 0.298, 14.845], [6.53, 1.456, 14.66], [2.242, 5.992, 17.589], [10.14, 6.3, 17.489], [10.016, 2.047, 17.883], [1.556, 2.571, 13.512], [0.494, 2.202, 15.828], [7.701, 9.394, 14.31], [5.722, 2.21, 16.224], [3.387, 7.986, 11.808], [8.252, 0.812, 14.104], [4.931, 1.248, 11.252], [1.008, 0.871, 13.198], [8.771, 7.56, 18.236], [7.409, 0.945, 12.108]]}, "run_times": ["melt and quench of 2 cells with the learned potential PET-MAD, 64 runs (166 atoms): 2,098 to 5,606 s each on 4 vCPUs (AMD EPYC, Intel Xeon).", "r²SCAN relaxation, 128 runs (166 atoms): 123 to 838 s each on 16 vCPUs (AMD EPYC, Intel Xeon).", "HSE06 single point, 4 runs (166 atoms): 647 to 908 s each on 16 vCPUs (AMD EPYC, Intel Xeon)."]}